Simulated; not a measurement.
{"formula": "PtI3", "space_group": "C2/c", "property": "point defect", "of": {"defect": "Te on I's site", "site": ["I", "8f", 0.1443, 0.0992, 0.1229]}, "method": {"name": "HSE06 supercell at one k-point, with the atoms held where r²SCAN+rVV10 left them after a search in PBEsol, and corrected for its size", "program": "VASP 6.6.1, with our DFT code for the band gap and the permittivities, and pydefect 0.10.1 for the correction"}, "notes": ["Only the nearest neighbours are listed, so longer bonds may be left out."], "caution": "The crystal's structure or ground state is in some doubt; see the notes after the results.", "structure": {"cell": {"a": 6.737, "b": 12.034, "c": 13.333, "beta": 100.94}, "sites": [["Pt", "4c", 0.25, 0.25, 0], ["Pt", "4e", 0, 0.595, 0.25], ["I", "8f", 0.1075, 0.246, 0.6208], ["I", "8f", 0.1314, 0.4348, 0.1382], ["I", "8f", 0.1443, 0.0992, 0.1229]], "relaxed_in": "r²SCAN+rVV10", "starting_structure": "a calculated one from the Materials Project"}, "values": {"host_band_gap_eV": 1.0, "stable_charges": [1, 0, -1], "transition_levels": [{"charges": "+1/0", "above_valence_band_eV": 0.23, "below_conduction_band_eV": 0.78}, {"charges": "0/-1", "above_valence_band_eV": 0.82, "below_conduction_band_eV": 0.18}]}, "ground_state": {"method": "r²SCAN+rVV10", "program": "our DFT code", "energy_above_hull_meV_per_atom": 0, "magnetic_order": "none"}, "notes_on_the_results": {"notes": ["Charges from +1 to −1 were calculated, in a supercell of 48 atoms whose images lie 11.8 Å apart. There, at one mean-value k-point, away from Γ, VASP relaxed eleven defect structures with PBEsol, and then, with r²SCAN+rVV10, the best at each charge that the defect held. A relaxation stops, often at its first step in the second functional, once it is predicted to gain under 4 meV more in the first or 8 meV in the second, and that gain is counted. One that runs out of steps may have up to 50 meV left. The size correction (after Kumagai and Oba) uses a static permittivity of 10 to 24 by axis, from our DFT code's perturbation theory with r²SCAN. That functional gives this crystal a direct gap of only 0.47 eV, so the permittivity is a rough one, from a coarse k-mesh that avoids the points of high symmetry. Of three sites it is on the one that is lowest at a charge of −1, by 0.12 and 0.83 eV in PBEsol. Its other charges were started only there, and on another site its levels may differ.", "VASP then ran HSE06 on three of the defect's structures and on the perfect cell, with the atoms held. Those are the states that were stable in r²SCAN or might become so, and the hybrid hasn't tested any other charge. The valence-band top is the perfect cell's highest level, moved by r²SCAN's step from its k-point to the true top, and the gap of 1.0 eV is HSE06's by our DFT code. These values leave out spin–orbit coupling, which narrows the ground state's gap by 0.05 eV.", "As the Fermi level rises through the gap, the defect's charge goes from +1 to 0, then −1. (+1/0) lies 0.23 eV above the valence-band top and 0.78 eV below the conduction-band bottom. (0/−1) lies 0.82 eV above the valence-band top and 0.18 eV below the conduction-band bottom.", "Counting from the valence-band top, the study from r²SCAN+rVV10's energies, in the same gap, has (+1/0) at 0.23 eV; (0/−1) at 0.84 eV.", "At a charge of −1, it has 2 Pt at 2.57 to 2.63 Å, where I had 2 Pt at 2.63 to 2.66 Å. At a charge of 0, with one unpaired electron and 66% of the atoms' spin on one Te, it has 2 Pt at 2.55 to 2.59 Å, where I had 2 Pt at 2.63 to 2.66 Å. At a charge of +1, it has 2 Pt at 2.54 to 2.60 Å and 1 I at 2.94 Å, where I had 2 Pt at 2.63 to 2.66 Å, and lies 0.5 Å off the site.", "The remaining notes are on the crystal's structure and ground state.", "The ground state's band edges weren't searched for again with spin–orbit coupling, so its gap with that may be too wide.", "In r²SCAN+rVV10, a gap as narrow as this crystal's is often half the real one, or less."], "on_the_method": {"known_error": "Only two deep acceptors' levels were checked, which were 0.06 and 0.13 eV deeper than measured."}}, "run_times": {"this_property": ["Our DFT code, r²SCAN single point (16 atoms, 24 k-points): 19 s on 4 vCPUs (AMD EPYC).", "Our DFT code, r²SCAN single point (16 atoms, 80 k-points): 18 s on 16 vCPUs (AMD EPYC).", "Our DFT code, r²SCAN single point with band energies, 2 runs (16 atoms, 50 k-points): 17 s (bands at 30 k-points) and 24 s (bands at 75 k-points) on 16 vCPUs (AMD EPYC).", "Our DFT code, r²SCAN single point with band energies (16 atoms, 45 k-points, bands at 4 k-points): 29 s on 4 vCPUs (Intel Xeon).", "Our DFT code, HSE06 single point with band energies (16 atoms, 30 k-points, bands at 10 k-points): 8.9 min on 32 vCPUs (Intel Xeon).", "Our DFT code, r²SCAN DFPT permittivity and Born charges with their ground state (16 atoms, 24 k-points): 7.6 min on 16 vCPUs (AMD EPYC).", "Our DFT code, r²SCAN DFPT Γ-point phonons with their ground state (16 atoms, 24 k-points): 2.6 min on 16 vCPUs (Intel Xeon).", "pydefect, finite-size charge corrections, 12 runs: 2 to 3 s each on 4 vCPUs (AMD EPYC), summing to 26 s.", "Its runs, timed or not, include those on the perfect crystal, and the semilocal search for the defect's structures."]}}